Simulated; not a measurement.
{"formula": "ZrS3", "space_group": "P2_1/m", "property": "point defect", "of": {"defect": "Zr vacancy"}, "method": {"name": "HSE06 supercell at one k-point, with the atoms held where r²SCAN+rVV10 left them after a search in PBEsol, and corrected for its size", "program": "VASP 6.6.1, with our DFT code for the band gap and the permittivities, and pydefect 0.10.1 for the correction", "known_error": "This sort of defect wasn't checked systematically, but donors' levels deeper than 0.1 eV were 0.3 eV from measured ones on average, and anion vacancies' 0.5 eV."}, "notes": ["Charges from +2 to −2 were calculated, in a supercell of 48 atoms whose images lie 9.8 Å apart. There, at one mean-value k-point, away from Γ, VASP relaxed 14 defect structures with PBEsol, and then, with r²SCAN+rVV10, the best at each charge that the defect held. A relaxation stops, often at its first step in the second functional, once it is predicted to gain under 4 meV more in the first or 8 meV in the second, and that gain is counted. One that runs out of steps may have up to 50 meV left. The size correction (after Kumagai and Oba) uses a static permittivity of 6.0 to 15.4 by axis.", "Only the nearest neighbours are listed, so longer bonds may be left out.", "The remaining notes are on the crystal's structure and ground state.", "The gap in r²SCAN+rVV10 is typically 20 to 30% too narrow, by our tests."], "caution": "Some of these results are doubtful; see the notes after them.", "structure": {"cell": {"a": 5.147, "b": 3.637, "c": 9.014, "beta": 97.38}, "sites": [["Zr", "2e", 0.2153, 0.25, 0.3453], ["S", "2e", 0.0274, 0.25, 0.8285], ["S", "2e", 0.626, 0.25, 0.8317], ["S", "2e", 0.7375, 0.25, 0.4456]], "relaxed_in": "r²SCAN+rVV10", "starting_structure": "a calculated one from the Materials Project"}, "values": {"host_band_gap_eV": 1.98, "stable_charges": [1, 0, -1], "further_charges_may_be_stable": true, "transition_levels": [{"charges": "+1/0", "above_valence_band_eV": 0.22, "below_conduction_band_eV": 1.76}, {"charges": "0/-1", "above_valence_band_eV": 1.15, "below_conduction_band_eV": 0.83}]}, "ground_state": {"method": "r²SCAN+rVV10", "program": "our DFT code", "energy_above_hull_meV_per_atom": 0, "magnetic_order": "none"}, "notes_on_the_results": {"notes": ["VASP then ran HSE06 on five of the defect's structures and on the perfect cell, with the atoms held. Those are the states that were stable in r²SCAN or might become so, and the hybrid hasn't tested any other charge. The valence-band top is the perfect cell's highest level, moved by r²SCAN's step from its k-point to the true top, and the gap of 2.0 eV is HSE06's by our DFT code.", "As the Fermi level rises through the gap, the defect's charge goes from +1 to 0, then −1. (+1/0) lies 0.22 eV above the valence-band top and 1.76 eV below the conduction-band bottom. (0/−1) lies 1.15 eV above the valence-band top and 0.83 eV below the conduction-band bottom.", "Counting from the valence-band top, the study from r²SCAN+rVV10's energies, in the same gap, has (+1/0) at 0.35 eV; (0/−1) at 0.92 eV; (−1/−2) at 1.96 eV.", "At a charge of 0, one S atom nearby moves 1.4 Å towards the site, and then has 2 S at 2.00 to 2.22 Å, while one other S atom moves 1.4 Å towards the site. At a charge of −1, with one unpaired electron and 84% of the atoms' spin on two S, one S atom nearby moves 1.6 Å towards the site, and then has 2 S at 2.02 to 2.17 Å. At a charge of +1, with one unpaired electron and 65% of the atoms' spin on eight S, one S atom nearby moves 1.5 Å towards the site, and then has 2 S at 1.99 to 2.17 Å, while one other S atom moves 1.5 Å towards the site.", "The study in r²SCAN has these doubts, which the hybrid hasn't tested. Two or more of the vacancy's holes can bond the anions around it in many ways, and the search began from few of those. In our tests on cations' vacancies a wider one lowered some states by over 1 eV, and changed the stable charges of 25 of 38, mostly by adding a positive one low in the gap. So at the charges that hold that many holes the energy may be too high, and a stable charge or a level may be missing or wrong."]}, "run_times": {"this_property": ["Our DFT code, r²SCAN single point, 2 runs (8 atoms): 8 s (60 k-points) and 21 s (210 k-points) on 4 vCPUs (Intel Xeon).", "Our DFT code, r²SCAN single point with band energies, 4 runs (8 atoms): from 9 s (60 k-points, bands at 125 k-points) to 20 s (120 k-points, bands at 4 k-points) on 4 vCPUs (Intel Xeon), summing to 58 s.", "Our DFT code, HSE06 single point with band energies (8 atoms, 96 k-points, bands at 3 k-points): 46 s on 16 vCPUs (AMD EPYC).", "Our DFT code, r²SCAN DFPT Γ-point phonons, permittivity and Born charges with their ground state (8 atoms, 96 k-points, 96-point k-mesh for the density and further k-points of its own for the field's response): 16 s on 16 vCPUs (AMD EPYC).", "pydefect, finite-size charge corrections, 19 runs: 1 to 3 s each on 4 vCPUs (AMD EPYC), summing to 36 s.", "Its runs, timed or not, include those on the perfect crystal, and the semilocal search for the defect's structures."]}}